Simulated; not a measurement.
{"formula": "MgCdTe2", "space_group": "I-42d", "property": "core-level binding energy in X-ray photoemission", "of": {"line": "Mg 2p3/2"}, "method": {"name": "HSE06 without the valence electrons' spin–orbit coupling, with a core electron taken out of one atom in a supercell of 64 atoms, and the valence electrons relaxed (ΔSCF)", "program": "dft", "known_error": "In our tests without moments, this calculation in HSE06 missed 25 measured lines of B to Ti by 0.45 eV on average, mostly on the low side."}, "notes": ["The hole leaves the supercell charged. The DFT code adds 0.26 eV for its periodic images, with the electrons' permittivity of 6.0 that it gives in r²SCAN.", "Counted from the valence band's top, an energy tells as much of that top as of the atom's charge, and a spectrum that is counted from the Fermi level would lie higher.", "If the valence band's top is mainly of the p states of Te, spin–orbit coupling would raise it, and the energy with it, by tenths of an eV.", "The energies are the calculation's own, with no measured line to set their scale. In the supercell, the DFT code's search for a lower state of the electrons was off. Satellites, vibrations and surfaces are left out.", "The remaining notes are on the crystal's structure and ground state.", "The gap in r²SCAN+rVV10 is typically 20 to 30% too narrow, by our tests.", "With spin–orbit coupling a gap in r²SCAN+rVV10 is usually too narrow, so it needn't be nearer the real one than the gap without."], "values": {"binding_energy_from_the_valence_band_top_eV": 49.45, "counted_from": "the valence band's top"}, "structure": {"cell": {"a": 6.471, "c": 12.977}, "sites": [["Mg", "4a", 0, 0, 0], ["Cd", "4b", 0, 0, 0.5], ["Te", "8d", 0.2441, 0.25, 0.125]], "relaxed_in": "r²SCAN+rVV10", "starting_structure": "a calculated one from the Materials Project"}, "ground_state": {"method": "r²SCAN+rVV10", "program": "dft", "energy_above_hull_meV_per_atom": 3, "magnetic_order": "none"}, "notes_on_the_results": {"notes": ["The same calculation in plain r²SCAN gives 51.07 eV. Part of that difference is the core's own, and alike in all of the element's crystals."]}, "run_times": {"this_property": ["HSE06 single point (8 atoms, 32 k-points): 21 s on 16 vCPUs (AMD EPYC).", "r²SCAN DFPT permittivity and Born charges with their ground state (8 atoms, 75 k-points, further k-points of its own for the field's response): 35 s on 16 vCPUs (AMD EPYC).", "pydefect, image-charge correction: 2 s on 4 vCPUs (AMD EPYC).", "HSE06 ΔSCF core-level binding energy from a ground state and a spin-polarised core-hole run (64 atoms, 4 k-points): 2.0 h on 32 vCPUs (Intel Xeon).", "r²SCAN+rVV10 single point (8 atoms, 32 k-points): 11 s on 4 vCPUs (AMD EPYC).", "r²SCAN single point (8 atoms, 32 k-points): 9 s on 4 vCPUs (AMD EPYC).", "r²SCAN ΔSCF core-level binding energy from a ground state and a spin-polarised core-hole run (64 atoms, 4 k-points): 2.5 min on 16 vCPUs (AMD EPYC).", "Together these used 64 vCPU-hours."]}}